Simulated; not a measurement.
{"formula": "CsLiB2Br8", "space_group": "R-3", "property": "spin–orbit splittings at the band edges", "method": {"name": "r²SCAN with spin–orbit coupling", "program": "dft", "known_error": "In our tests on 11 semiconductors with no atom heavier than tellurium, r²SCAN's split-off energies were typically 5% under the measured ones (in Carrier and Wei, arXiv:cond-mat/0403409), while its gaps are usually too narrow, and its spin splittings have had only one test against measurement (Sakano et al., arXiv:1205.3005)."}, "notes": ["The bands, and so the gap, were made self-consistent with spin–orbit coupling, with no atom moved.", "The crystal has an inversion, which with time reversal keeps every level twofold, so no band's spins are split.", "Coordinates of k are in the reciprocal axes of the conventional cell.", "The remaining notes are on the crystal's structure and ground state.", "The gap of a halide in r²SCAN+rVV10 is typically 25 to 35% too narrow, by our tests."], "structure": {"cell": {"a": 6.397, "c": 27.923}, "sites": [["Cs", "3a", 0, 0, 0], ["Li", "3b", 0, 0, 0.5], ["B", "6c", 0, 0, 0.2483], ["Br", "6c", 0, 0, 0.3206], ["Br", "18f", -0.001, 0.3007, 0.2252]], "relaxed_in": "r²SCAN+rVV10", "starting_structure": "a calculated one from the Alexandria database"}, "values": {"r²SCAN_gap_without_the_coupling_eV": 5.19, "r²SCAN_gap_with_the_coupling_eV": 5.06, "valence_top_at": "near k = (0, 0, 0.5)", "conduction_bottom_at": "near k = (0.64, −0.28, 0.54)", "valence_spin_splitting_meV": 0, "valence_spin_splitting_coefficient_α_eV_Å": 0, "conduction_spin_splitting_meV": 0, "conduction_spin_splitting_coefficient_α_eV_Å": 0}, "ground_state": {"method": "r²SCAN+rVV10", "program": "dft", "energy_above_hull_meV_per_atom": 15, "magnetic_order": "none"}, "notes_on_the_results": {"notes": ["Without the coupling, neither edge is a threefold level that lies clear of the other bands, so no split-off energy is given."]}, "run_times": {"this_property": ["r²SCAN single point, 2 runs (12 atoms): 10 s (32 k-points) and 17 s (196 k-points) on 4 vCPUs (Intel Xeon).", "r²SCAN single point with band energies (12 atoms, 32 k-points, bands at 52 k-points): 8 s on 16 vCPUs (Intel Xeon).", "r²SCAN single point with band energies, 2 runs (12 atoms, 32 k-points): 17 s (bands at 38 k-points) and 17 s (bands at 30 k-points) on 4 vCPUs (Intel Xeon).", "r²SCAN+SOC single point with band energies (12 atoms, 32 k-points, with a search for the band edges over many further k-points): 8 s on 16 vCPUs (Intel Xeon).", "Together these used 8.3 vCPU-minutes."]}}